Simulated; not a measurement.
{"material": "amorphous SiO₂/largely crystalline HfO₂ with an oxide layer of 75% Li and 25% Eu", "family": "dipole layers between amorphous silica and largely crystalline hafnia", "design": {"dopant": "Li", "codopant": "Eu", "share": 25}, "added_cations_1e14_per_cm2": {"Eu": 1.81, "Li": 5.44}, "method": "Learned potentials made this structure. NEP89 quenched the two films, and PET-MAD relaxed them, and then, with every mass set to 25 u, melted the middle of the stack at 5000 K, held it at 3200 K for 4.5 ps, cooled it to 1400 K in 9 ps and then to 100 K, and relaxed it. r²SCAN in VASP at 420 eV (PAW, Γ point, dipole correction) then relaxed it for up to 12 steps, towards 0.12 eV/Å. Atoms tagged 0 stayed where the potentials put them, and those tagged 2 moved as one body. A threshold shift is the vacuum step of a blank, which is the same stack with a layer of HfO₂, less this stack's. The learned potential is poor for open 4f shells, so it melted Y in place of Eu, and only the DFT relaxation tells the two apart. There Eu is trivalent, with its 4f electrons held in the core, so their levels are left out of the gap. Our DFT code has no PAW file of Eu, Gd or Yb with 4f in the core, so VASP calculated these cells. The undoped ones are our DFT code's.", "check_against_measurements": "This method missed its check: for six elements, differences between mean shifts were 0.32 V off, where 0.25 was allowed and predicting no change gives 0.44. That supports a large change's direction, and not its size. The other quantities are unchecked. No measured shift was compared for Eu. No measured shift was compared for Li.", "limits": "There is no silicon channel, gate metal or fixed charge, and the layer was put at the interface by hand. The potentials have no explicit long-range electrostatics. PET-MAD's energies favour large dipoles more than r²SCAN's do, so it probably exaggerates differences between layers. The slab's free faces can set its gap. The melt's height is fixed by an assumed volume for each oxide, which the added thickness mostly repeats.", "note": "This is one small glass. Its step scatters from glass to glass by 0.6 to 1.2 V, depending on the layer, so only the mean of many is a prediction. A state's shares are of its weight inside VASP's PAW spheres, and another division would give other shares.", "zero_of_the_shifts": "The blank only adds HfO₂ to HfO₂, which should shift nothing, yet its vacuum step lies 0.26 ± 0.05 V from that of the stack with no layer, for an unknown cause. So the zero of these shifts is unsure by about that much, and those from the blank were mostly more negative than the measured ones.", "threshold_shift_of_all_cells_V": {"mean": -0.708, "standard_error": 0.075, "cells": 128, "mean_from_the_stack_with_no_layer": -0.443}, "r2SCAN": {"vacuum_step_hafnia_less_silica_eV": -1.828, "slab_gap_eV": 3.511, "highest_filled_state_shares": {"O": 0.97, "Si": 0.0, "Hf": 0.01, "Li": 0.01, "Eu": 0.01}, "lowest_empty_state_shares": {"O": 0.15, "Si": 0.0, "Hf": 0.85, "Li": 0.0, "Eu": 0.0}, "threshold_shift_V": -0.067, "largest_force_left_eV_per_angstrom": 0.082, "dopants": {"Eu": {"effective_coordination_number": 6.11, "oxygen_bond_angstrom": 2.336, "share_of_its_oxygens_on_Si": 0.62, "share_of_its_oxygens_on_Hf": 0.62}, "Li": {"effective_coordination_number": 3.03, "oxygen_bond_angstrom": 1.947, "share_of_its_oxygens_on_Si": 0.72, "share_of_its_oxygens_on_Hf": 0.5}}, "Si_O_Si_bridges": 39, "oxygens_on_one_Si": 18, "O_O_bonds": 0}, "structure_from_the_learned_potentials": {"cell_angstrom": [10.5, 10.5, 28.0], "elements": "O O O O Si Si O Si Si Si Si O O Si O O O O Si O O O Si O O O Si Si O Si Si Si Si O O O O Si O O O Si O Si O O O O Si O O O O O O Si Si O Si O O O O O Si O O O O Si O O Hf O O O O O O O O O O O O O O Hf O Hf O Hf O O Hf O O O O O Hf Hf O Hf O O O O O Hf O Hf Hf Hf O Hf O Hf O Hf O O O O O O Hf Hf Hf O Hf O O O Hf Hf Hf O O O O Hf Hf O Li Li Li O Eu Eu O O Li Li Li O O O", "tags": "11100110101111110100100100100100010101110111101110000011010011101010010111211112112221122211221212112121222222211222121212121112221211212112111211111111111111", "positions_angstrom": [[1.931, 3.754, 10.921], [3.141, 5.404, 15.009], [1.645, 6.733, 13.439], [1.158, 9.436, 7.315], [10.282, 9.322, 8.121], [7.918, 4.96, 11.51], [0.54, 0.442, 16.903], [3.871, 9.848, 6.629], [1.644, 5.382, 14.32], [7.702, 5.45, 6.58], [3.601, 0.296, 9.505], [4.996, 6.657, 13.863], [1.126, 9.016, 11.821], [9.616, 0.672, 13.018], [4.868, 7.112, 11.256], [7.348, 4.217, 12.795], [6.388, 6.367, 6.381], [10.47, 2.684, 15.655], [8.786, 3.986, 8.973], [4.925, 8.612, 6.459], [10.301, 4.396, 9.29], [4.45, 1.598, 8.95], [5.206, 7.167, 7.142], [9.299, 5.643, 12.023], [5.641, 7.363, 8.707], [8.546, 9.056, 5.541], [8.156, 8.697, 13.643], [4.771, 2.083, 7.437], [7.656, 3.997, 5.846], [1.228, 4.826, 9.975], [1.164, 9.407, 5.703], [3.706, 4.853, 8.037], [9.131, 0.048, 5.944], [4.746, 5.03, 9.389], [3.899, 6.18, 7.102], [8.098, 3.69, 10.41], [9.299, 10.493, 7.574], [4.481, 2.375, 14.185], [4.776, 9.17, 13.042], [3.341, 2.449, 15.268], [9.624, 7.906, 7.66], [0.875, 10.247, 10.843], [8.317, 5.696, 15.31], [4.964, 0.143, 12.254], [4.43, 10.256, 10.762], [0.422, 7.996, 5.295], [2.095, 0.522, 10.09], [6.989, 5.964, 10.628], [5.572, 6.357, 9.979], [3.931, 3.467, 7.205], [6.352, 2.299, 7.305], [4.395, 0.877, 6.394], [0.125, 0.099, 5.237], [2.744, 9.601, 5.444], [8.667, 9.924, 12.658], [10.049, 1.155, 15.772], [9.46, 7.758, 6.025], [0.178, 0.936, 11.787], [7.792, 2.586, 6.651], [8.871, 6.288, 5.804], [4.034, 1.296, 13.017], [8.788, 2.002, 13.365], [7.026, 7.891, 12.766], [8.246, 1.367, 5.662], [5.423, 7.713, 12.673], [8.867, 2.793, 7.862], [0.974, 4.168, 13.541], [2.251, 5.004, 8.736], [7.91, 5.144, 8.186], [4.69, 5.168, 14.515], [3.472, 9.816, 8.217], [10.416, 9.598, 9.691], [0.285, 7.229, 12.17], [3.18, 7.758, 17.052], [1.423, 9.424, 22.76], [5.649, 4.91, 15.782], [7.513, 9.366, 15.0], [5.574, 5.748, 18.462], [5.884, 7.678, 16.771], [6.665, 5.925, 22.763], [3.166, 9.374, 19.156], [1.034, 6.299, 10.612], [1.737, 7.673, 20.943], [9.48, 9.428, 22.71], [9.477, 5.932, 22.717], [8.456, 7.642, 17.078], [8.628, 1.022, 16.646], [5.518, 0.676, 22.331], [4.268, 4.183, 20.75], [8.11, 5.929, 21.241], [8.371, 9.532, 18.85], [4.596, 7.576, 18.584], [4.267, 0.676, 20.745], [6.993, 4.178, 20.947], [7.185, 5.916, 16.865], [6.992, 0.677, 20.947], [3.074, 6.077, 19.118], [4.223, 5.936, 22.708], [8.334, 5.952, 19.046], [0.276, 5.713, 18.482], [5.521, 4.177, 22.334], [4.559, 0.626, 18.579], [6.991, 7.677, 20.949], [4.24, 4.216, 18.681], [1.74, 0.676, 20.943], [9.52, 0.677, 20.757], [9.479, 2.427, 22.712], [6.666, 9.427, 22.763], [1.738, 4.179, 20.937], [2.855, 9.425, 21.227], [4.224, 9.428, 22.7], [9.707, 0.768, 18.683], [1.859, 9.414, 17.637], [0.275, 0.675, 22.338], [9.519, 4.179, 20.758], [5.517, 7.676, 22.335], [7.986, 3.959, 17.204], [0.276, 4.176, 22.338], [9.484, 7.797, 13.772], [0.273, 7.674, 22.341], [0.258, 2.557, 18.496], [1.422, 5.922, 22.761], [0.402, 9.534, 19.03], [1.422, 2.429, 22.754], [0.716, 5.615, 15.651], [3.2, 2.333, 19.103], [6.808, 2.347, 16.698], [2.858, 5.927, 21.23], [8.108, 9.427, 21.239], [4.225, 2.428, 22.699], [9.423, 4.08, 18.676], [6.666, 2.427, 22.758], [2.779, 4.325, 17.348], [6.101, 0.522, 17.12], [8.11, 2.427, 21.237], [9.716, 7.658, 18.632], [2.857, 2.428, 21.225], [5.471, 2.698, 18.099], [8.313, 2.293, 19.162], [9.52, 7.674, 20.757], [0.63, 7.861, 17.133], [1.838, 6.107, 17.282], [7.115, 9.255, 17.118], [4.267, 7.675, 20.747], [4.45, 7.833, 15.476], [3.703, 3.912, 11.284], [7.332, 2.389, 12.081], [5.982, 2.12, 14.874], [2.023, 2.35, 16.923], [9.251, 4.191, 14.081], [3.201, 0.401, 17.149], [5.662, 9.288, 18.74], [1.246, 2.809, 12.253], [9.723, 7.031, 15.51], [7.111, 0.746, 13.958], [4.59, 3.902, 13.459], [10.324, 0.271, 14.45], [6.398, 0.773, 12.274]]}, "structure_after_r2SCAN": {"cell_angstrom": [10.5, 10.5, 28.0], "elements": "O O O O Si Si O Si Si Si Si O O Si O O O O Si O O O Si O O O Si Si O Si Si Si Si O O O O Si O O O Si O Si O O O O Si O O O O O O Si Si O Si O O O O O Si O O O O Si O O Hf O O O O O O O O O O O O O O Hf O Hf O Hf O O Hf O O O O O Hf Hf O Hf O O O O O Hf O Hf Hf Hf O Hf O Hf O Hf O O O O O O Hf Hf Hf O Hf O O O Hf Hf Hf O O O O Hf Hf O Li Li Li O Eu Eu O O Li Li Li O O O", "tags": "11100110101111110100100100100100010101110111101110000011010011101010010111211112112221122211221212112121222222211222121212121112221211212112111211111111111111", "positions_angstrom": [[1.899, 3.863, 10.979], [2.944, 5.145, 14.918], [1.481, 6.404, 13.307], [1.158, 9.436, 7.315], [10.282, 9.322, 8.121], [7.851, 4.891, 11.487], [0.152, 0.096, 16.851], [3.871, 9.848, 6.629], [1.46, 5.073, 14.212], [7.702, 5.45, 6.58], [3.595, 0.28, 9.504], [4.804, 6.415, 13.801], [1.064, 8.929, 11.881], [9.442, 0.485, 12.934], [4.788, 6.942, 11.229], [7.193, 4.125, 12.719], [6.388, 6.367, 6.381], [10.114, 2.405, 15.682], [8.786, 3.986, 8.973], [4.925, 8.612, 6.459], [10.304, 4.356, 9.291], [4.45, 1.598, 8.95], [5.206, 7.167, 7.142], [9.237, 5.541, 12.029], [5.641, 7.363, 8.707], [8.546, 9.056, 5.541], [8.029, 8.502, 13.632], [4.771, 2.083, 7.437], [7.656, 3.997, 5.846], [1.202, 4.873, 9.958], [1.164, 9.407, 5.703], [3.706, 4.853, 8.037], [9.131, 0.048, 5.944], [4.776, 4.985, 9.337], [3.899, 6.18, 7.102], [8.069, 3.641, 10.382], [9.299, 10.493, 7.574], [4.315, 2.128, 14.132], [4.686, 8.971, 12.997], [3.19, 2.2, 15.229], [9.624, 7.906, 7.66], [0.868, 10.153, 10.872], [8.053, 5.502, 15.314], [4.875, -0.056, 12.223], [4.42, 10.118, 10.701], [0.422, 7.996, 5.295], [2.1, 0.475, 10.168], [6.988, 5.936, 10.592], [5.571, 6.308, 9.938], [3.931, 3.467, 7.205], [6.352, 2.299, 7.305], [4.395, 0.877, 6.394], [0.125, 0.099, 5.237], [2.744, 9.601, 5.444], [8.525, 9.698, 12.582], [9.696, 0.864, 15.728], [9.46, 7.758, 6.025], [0.061, 0.809, 11.771], [7.792, 2.586, 6.651], [8.871, 6.288, 5.804], [3.887, 1.031, 12.992], [8.582, 1.794, 13.282], [6.912, 7.637, 12.803], [8.246, 1.367, 5.662], [5.311, 7.501, 12.668], [8.867, 2.793, 7.862], [0.83, 3.782, 13.534], [2.251, 5.004, 8.736], [7.91, 5.144, 8.186], [4.494, 4.919, 14.436], [3.472, 9.816, 8.217], [10.428, 9.538, 9.696], [0.161, 7.139, 12.145], [2.794, 7.432, 16.967], [1.015, 9.074, 22.634], [5.4, 4.631, 15.725], [7.331, 9.155, 14.97], [5.17, 5.44, 18.379], [5.522, 7.373, 16.687], [6.257, 5.576, 22.637], [2.756, 9.026, 19.058], [0.898, 6.365, 10.514], [1.329, 7.323, 20.818], [9.072, 9.079, 22.585], [9.069, 5.583, 22.592], [8.078, 7.381, 17.043], [8.272, 0.726, 16.578], [5.11, 0.326, 22.206], [3.859, 3.833, 20.624], [7.701, 5.579, 21.115], [7.961, 9.222, 18.79], [4.207, 7.258, 18.486], [3.859, 0.326, 20.619], [6.585, 3.828, 20.822], [6.874, 5.63, 16.822], [6.584, 0.327, 20.821], [2.673, 5.748, 19.017], [3.815, 5.586, 22.582], [7.948, 5.608, 18.934], [-0.119, 5.355, 18.354], [5.113, 3.827, 22.209], [4.179, 0.3, 18.47], [6.583, 7.328, 20.824], [3.875, 3.895, 18.574], [1.332, 0.326, 20.817], [9.112, 0.327, 20.631], [9.071, 2.077, 22.586], [6.258, 9.078, 22.637], [1.33, 3.83, 20.812], [2.447, 9.075, 21.101], [3.816, 9.078, 22.574], [9.324, 0.418, 18.598], [1.47, 9.075, 17.544], [-0.133, 0.325, 22.212], [9.111, 3.83, 20.632], [5.109, 7.327, 22.21], [7.667, 3.657, 17.096], [-0.133, 3.826, 22.213], [9.382, 7.645, 13.798], [-0.135, 7.324, 22.216], [-0.135, 2.19, 18.471], [1.014, 5.572, 22.636], [0.005, 9.169, 18.935], [1.014, 2.079, 22.628], [0.469, 5.342, 15.502], [2.817, 2.0, 18.985], [6.506, 2.033, 16.712], [2.45, 5.577, 21.104], [7.699, 9.078, 21.113], [3.817, 2.078, 22.573], [9.073, 3.722, 18.568], [6.258, 2.077, 22.633], [2.436, 4.03, 17.233], [5.734, 0.213, 17.058], [7.702, 2.077, 21.112], [9.343, 7.323, 18.542], [2.448, 2.079, 21.099], [5.099, 2.38, 18.044], [7.888, 1.946, 19.025], [9.112, 7.324, 20.631], [0.252, 7.512, 17.058], [1.471, 5.785, 17.207], [6.731, 8.95, 17.046], [3.859, 7.326, 20.621], [4.035, 7.464, 15.411], [3.663, 3.944, 11.396], [7.17, 2.27, 11.992], [5.803, 1.884, 14.845], [1.703, 2.02, 16.783], [9.068, 3.968, 14.112], [2.84, 0.027, 17.042], [5.251, 8.966, 18.653], [1.102, 2.661, 12.061], [9.465, 6.806, 15.497], [6.968, 0.59, 13.942], [4.418, 3.651, 13.376], [10.098, 0.065, 14.388], [6.288, 0.622, 12.26]]}, "run_times": ["melt and quench of 2 cells with the learned potential PET-MAD, 64 runs (158 atoms): 2,385 to 8,023 s each on 4 vCPUs (AMD EPYC, Intel Xeon).", "r²SCAN relaxation in VASP, 128 runs (158 atoms): 841 to 3,343 s each on 16 vCPUs (AMD EPYC, Intel Xeon).", "HSE06 single point in VASP, 4 runs (158 atoms): 1,158 to 1,667 s each on 16 vCPUs (AMD EPYC, Intel Xeon)."]}